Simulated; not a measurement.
{"formula": "UFe2Si2", "space_group": "I4/mmm", "property": "orbital make-up of the electronic states", "method": {"name": "r²SCAN, with Löwdin's projections of the states", "program": "our DFT code", "known_error": "In our tests on 61 crystals, our DFT code and VASP agreed within 0.05 eV on a centre and 1 point on a share nine times in ten, but another choice of orbitals often changes a share by 10 to 60% of itself, and typically moves a centre by 0.1 eV, or by 0.3 for an early metal's d and 0.7 for a metal's p."}, "notes": ["Our DFT code projects the states on free atoms' orbitals, made orthogonal by Löwdin's method, and our own script averages over energy, so counts and shares are approximate.", "A shell's centre is the mean energy of the middle 80% of its filled states, over all its element's atoms, and its marks are the means around their 10% and 90% points. Its count includes its share of the bonds, so a formally empty shell has one too.", "Energies are from the Fermi level, and states are counted down to −12 eV, or −17 for U 6d and Si 3p. A shell may have gaps between its marks, so its centre is a mean and needn't be a level. Weight in a distant band can pull a mark far out, and the centre too.", "In reality the 5f states of U are much changed by spin–orbit coupling and by correlation, which are left out, so their figures are only a rough guide.", "Densities of states are of both spins, and are converged to about 5%, except beside narrow peaks and in dips. Those at the Fermi level are averaged over about 0.1 eV, so beside a steep edge they take in its tail.", "The rest of the states lies in shells that aren't named, such as most elements' outer s, or in no orbital, as between the atoms. Most metals' empty p shells aren't projected on, so their neighbours' counts and shares take in part of that weight.", "The d shell of U is wide enough to take in part of the neighbours' states, so its weight in the filled states and at the Fermi level can be too high.", "The remaining notes are on the crystal's structure and ground state.", "A partly filled 5f shell has several states in r²SCAN, and a calculation can end in one that is up to 0.1 eV per atom above the lowest, with another gap and another ranking of the magnetic orders. In our tests, r²SCAN's volumes for metals with moments on uranium ran from 4% too small to 7% too large.", "DFT can miss strong correlation in the 5f bands of uranium, so the real states at the Fermi level may be quite different.", "r²SCAN can give a metal moments that are too large, or that the real one lacks, and can choose the wrong order."], "caution": "The crystal's structure or ground state is in some doubt; see the notes after the results.", "values": {"filled_shells": {"U 6d": {"electrons_per_atom": 3.0, "centre_eV": -3.05, "lower_mark_eV": -8.4, "upper_mark_eV": -0.5}, "U 5f": {"electrons_per_atom": 2.9, "centre_eV": -0.57, "lower_mark_eV": -2.3, "upper_mark_eV": -0.2}, "Fe 3d": {"electrons_per_atom": 6.7, "centre_eV": -2.64, "lower_mark_eV": -4.4, "upper_mark_eV": -0.6}, "Si 3p": {"electrons_per_atom": 2.9, "centre_eV": -3.34, "lower_mark_eV": -6.2, "upper_mark_eV": -1.0}}, "states_at_the_fermi_level_per_eV_per_atom": 0.48, "mean_states_per_eV_per_atom_in_ranges_from_the_fermi_level": {"−1.5 to 0 eV": 1.11, "−0.3 to 0 eV": 1.21, "0 to 0.3 eV": 0.43, "0 to 1.5 eV": 0.99}, "shares_at_the_fermi_level_percent": {"Fe 3d": 39, "U 5f": 31, "U 6d": 13, "Si 3p": 12, "the rest": 5}, "states_at_the_fermi_level_per_eV_per_atom_of_its_element": {"U 6d": 0.32, "U 5f": 0.74, "Fe 3d": 0.46, "Si 3p": 0.14}}, "structure": {"cell": {"a": 3.963, "c": 9.95}, "sites": [["U", "2a", 0, 0, 0], ["Fe", "4d", 0, 0.5, 0.25], ["Si", "4e", 0, 0, 0.3818]], "relaxed_in": "r²SCAN", "starting_structure": "a calculated one from the Materials Project"}, "ground_state": {"method": "r²SCAN", "program": "our DFT code", "energy_above_hull_meV_per_atom": 0, "magnetic_order": "ferrimagnetic"}, "notes_on_the_results": {"notes": ["Within 1.5 eV of the Fermi level the density of states, per eV and atom and averaged over about 0.1 eV, is highest (2.15) at the upper end of that range. Within 1.5 eV of the Fermi level it is lowest (0.38) at +0.10 eV.", "The remaining notes are on the crystal's structure and ground state.", "The ground state's moments on uranium are the spins alone, without the orbital moments that spin–orbit coupling brings. The real moments on uranium, and their order, may be quite different, and in many such metals they vanish."]}, "run_times": {"this_property": ["Our DFT code, r²SCAN single point with density of states (5 atoms, 10×10×10 k-mesh, 18×18×18 k-mesh for the density of states, spin-polarised): 24 s on 16 vCPUs (AMD EPYC)."]}}